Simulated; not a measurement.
{"formula": "MnPtGa", "space_group": "P6_3/mmc", "property": "relaxed structure and ground state", "method": {"name": "r²SCAN+rVV10", "program": "dft", "spin_orbit_shift_from": {"band gap": "r²SCAN+rVV10+SOC", "formation energy": "r²SCAN+rVV10+SOC"}, "in_general": "The crystal is relaxed with density functional theory in a plane-wave PAW code, using r²SCAN+rVV10, with spin. That is r²SCAN, a meta-GGA functional, with the nonlocal rVV10 term for dispersion forces. DFT starts from a learned potential's guess (PET-MAD or PET-OMat) where that lies near the starting structure, and from the starting structure too where the guess goes far. A few collinear magnetic orders are tried wherever a moment survives, and the relaxation keeps the starting symmetry unless such an order lowers it. All this is at 0 K, for perfectly ordered crystals, without zero-point energy, spin–orbit coupling or a Hubbard U.", "caveats": ["In our tests, without rVV10, r²SCAN made most magnetic metals' net moments too large, a few by over half. A weak moment can be several times too large, and even a large one may not be real."]}, "notes": ["In our tests, without rVV10, r²SCAN made most magnetic metals' net moments too large, a few by over half. A weak moment can be several times too large, and even a large one may not be real."], "structure": {"cell": {"a": 4.312, "c": 5.541}, "sites": [["Mn", "2a", 0, 0, 0], ["Pt", "2c", "1/3", "2/3", 0.25], ["Ga", "2d", "1/3", "2/3", 0.75]], "relaxed_in": "r²SCAN+rVV10", "starting_structure": "a measured one from the Crystallography Open Database", "before_relaxation": {"space_group": "P6_3/mmc", "cell": {"a": 4.328, "c": 5.576}, "sites": [["Mn", "2a", 0, 0, 0], ["Pt", "2c", "1/3", "2/3", 0.25], ["Ga", "2d", "1/3", "2/3", 0.75]]}}, "values": {"volume_Å3_per_atom": 14.87, "density_g_per_cm3": 11.9, "formation_energy_eV_per_atom": -0.655, "cohesive_energy_eV_per_atom": 4.86, "band_gap_eV": 0.0, "formation_energy_with_spin_orbit_eV_per_atom": -0.636, "band_gap_with_spin_orbit_eV": 0.0, "magnetic_order": "ferromagnetic", "net_spin_moment_μB_per_formula_unit": 4.05, "largest_atomic_spin_moment_μB": 4.0}, "measured": ["Measured at an unlisted temperature: a = 4.328 Å and c = 5.576 Å (Journal of the Less-Common Metals 99, 125, 1984; COD 1523336). The relaxed volume is 1.4% smaller."], "notes_on_the_results": {"notes": ["Relaxed MnPtGa: space group P6_3/mmc, 6 atoms in the primitive cell, 14.87 Å³ per atom, 11.90 g/cm³", "Neighbours: Mn has 2 Mn at 2.77 Å, 6 Pt at 2.85 Å and 6 Ga at 2.85 Å. Pt has 5 Ga (3 at 2.49 and 2 at 2.77 Å) and 6 Mn at 2.85 Å. Ga has 5 Pt (3 at 2.49 and 2 at 2.77 Å) and 6 Mn at 2.85 Å. The shortest Pt–Pt distance is 3.72 Å and Ga–Ga 3.72 Å.", "Formation energy: −0.655 eV per atom, from antiferromagnetic δ-Mn (space group Im-3m, lower in r²SCAN+rVV10 than its usual form), fcc Pt (space group Fm-3m) and α-Ga (space group Cmce).", "Magnetism: ferromagnetic, with a net moment of 4.05 μB per formula unit (μ₀M = 1.058 T). The moments within atomic spheres, whose radii are about 0.4 of each atom's shortest bond and so grow with it, are Mn 4.00, Pt 0.13, Ga −0.06 μB.", "This is the lowest state found from six collinear starts. On the structure relaxed from parallel spins, rougher runs with fewer k-points give the states these energies in meV per Mn, by the share of Mn–Mn pairs that are opposed: parallel, 0; half at 2.78 Å and none at 4.31 Å, +36; all at 2.78 Å and none at 4.31 Å, +43; none at 2.78 Å and 2/3 at 4.31 Å, +61. With the full k-points, and relaxed only where that promised a gain, the best other state of short period lies 40 meV per Mn higher. An order that turns over less often, as with two layers up and two down, or unevenly, as with one spin in four, lies closer to parallel spins, at +36 meV per Mn in the rougher runs, but isn't counted as the best other state. The list leaves out further states, from +100 up.", "Band gap (r²SCAN+rVV10): none, so it is a metal. The density of states at the Fermi level, averaged over about 0.1 eV, is 0.30 per eV per atom. Its spin polarisation is 2%, in favour of the majority spin.", "In r²SCAN+rVV10 it is a metal with spin–orbit coupling and without it. The coupling raises the density of states at the Fermi level by 0.01 per eV per atom, to 0.31.", "Spin moments in μB with the coupling (and without it, on the same k-mesh), started from the ground state's own along c: Mn 3.99 (3.99), net 4.00 (3.99) per formula unit. Orbital moments aren't counted.", "In r²SCAN+rVV10 the coupling raises the formation energy by 0.019 eV per atom, to −0.636."]}, "run_times": {"this_calculation": ["r²SCAN+rVV10 single point, 6 runs (spin-polarised): from 5 s (6 atoms, 108 k-points) to 18 s (12 atoms, 256 k-points, light settings) on 4 vCPUs (AMD EPYC), summing to 61 s.", "r²SCAN+rVV10 single point, 5 runs (spin-polarised): from 7 s (12 atoms, 224 k-points, light settings) to 18 s (6 atoms, 1,296 k-points) on 16 vCPUs, summing to 63 s.", "r²SCAN+rVV10 relaxation, 3 runs (spin-polarised): from 11 s (12 atoms, 224 k-points, 6 steps) to 21 s (6 atoms, 1,296 k-points, 5 steps) on 16 vCPUs, summing to 46 s.", "r²SCAN+rVV10 single point with band energies (6 atoms, 1,296 k-points, bands at 201 k-points, spin-polarised): 6 s on 16 vCPUs (AMD EPYC).", "r²SCAN+rVV10 single point with density of states (6 atoms, 294 k-points, 2,352-point k-mesh for the density of states, spin-polarised): 5 s on 16 vCPUs (AMD EPYC).", "r²SCAN+rVV10+SOC single point with density of states (6 atoms, 294 k-points, 2,352-point k-mesh for the density of states): 37 s on 16 vCPUs (AMD EPYC).", "Together these used 46 vCPU-minutes."]}}